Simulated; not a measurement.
{"formula": "Sr4AgAu", "space_group": "P4/mmm", "property": "magnetic moments under pressure", "method": {"name": "r²SCAN, from cells of slightly less and more volume with the shape and atoms relaxed, at 0 K", "program": "dft", "known_error": "In our tests of r²SCAN on three strongly magnetic metals, the net moment's fall with pressure was within 12% of the measured one in two of them, but three times too small in YFe₂, and in 29 crystals whose d ln m/d ln V was 1 or more, another meta-GGA found no magnetic order in half, and typically differed by a factor of two in the rest."}, "notes": ["The values leave out spin–orbit coupling."], "caution": "Some of these results are doubtful; see the notes after them.", "structure": {"cell": {"a": 5.463, "c": 7.704}, "sites": [["Sr", "4i", 0, 0.5, 0.2565], ["Ag", "1a", 0, 0, 0], ["Au", "1d", 0.5, 0.5, 0.5]], "relaxed_in": "r²SCAN", "starting_structure": "a calculated one from the Alexandria database"}, "values": {"log_moment_slope_with_log_volume": null, "hydrostatic_bulk_modulus_GPa": null}, "ground_state": {"method": "r²SCAN", "program": "dft", "energy_above_hull_meV_per_atom": 84, "magnetic_order": "ferromagnetic", "kind_of_order_is_decided_in_this_method": false}, "notes_on_the_results": {"notes": ["The moments end in another state, even with no strain, so the numbers that follow may be far off, and don't count as results. With 2% less and more volume (steps of 0.02 in ln V), and the shape and atoms relaxed, in the same magnetic order, the pressure changes by +0.49 and −0.45 GPa, which is a bulk modulus of 23.4 GPa. Each 1% of volume changes a by 0.33% and c by 0.35%. The integral of the spin density's size, which is 0.20 μB per atom, changes by −1.62% when squeezed and by +1.13% when stretched, so d ln m/d ln V is 0.69. The net moment changes by +0.019 and −0.017 μB per formula unit.", "In this method a strain lowers the structure's energy, so it is mechanically unstable, and these results are for it with its symmetry kept.", "The remaining notes are on the crystal's structure and ground state.", "The magnetic order is undecided, since no order with opposed spins was tried. DFT often gives a metal weak moments that the real one lacks, so this one's may not be real."]}, "run_times": {"this_property": ["r²SCAN relaxation in a fixed cell, 5 runs (6 atoms, 392 k-points, spin-polarised): from 16 s (1 step) to 45 s (2 steps) on 16 vCPUs (Intel Xeon), summing to 2.3 min."]}}